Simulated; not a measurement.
{"formula": "CaMg3Ga2", "space_group": "Immm", "property": "relaxed structure and formation energy", "method": {"name": "r²SCAN", "program": "dft", "known_error": "On alloys and other crystals with few anions or none in our tests, it missed measured formation enthalpies by 0.05 eV per atom and volumes by 1.5% on average. Its competing phases and elements may have used any of our builds. Put on one zero, their energies agreed within 0.13 meV per atom in nine of ten, but about one magnetic run in fifty ended in another state."}, "notes": ["A learned potential took the relaxation's first steps, and DFT finished it. No distortion of lower symmetry was looked for, except any that an order of spins or orbitals brings, so the crystal may be unstable against one.", "The hull is built from a list of measured and predicted phases of these elements, in the same method. Most of those were relaxed by a learned potential and then loosely by DFT, which in a few left the potential's cell as it was.", "The states at the Fermi level are averaged over about 0.1 eV.", "A label such as Mg1 counts that element's sites, in the structure's order.", "The formation energy is relative to fcc Ca, hcp Mg and α-Ga.", "Our list of phases has no other structure of this formula, so none was compared."], "values": {"formation_energy_eV_per_atom": -0.285, "energy_above_hull_meV_per_atom": 17, "cohesive_energy_eV_per_atom": 2.43, "band_gap_eV": 0.0, "states_at_fermi_level_per_eV_per_atom": 0.29, "unenhanced_sommerfeld_coefficient_mJ_per_K2_per_mol_of_atoms": 0.69, "density_g_per_cm3": 3.11, "volume_Å3_per_atom": 22.48, "magnetic_order": "none", "dimensions_of_bonding": 3, "is_polar": false, "nearest_neighbours_Å": {"Ga–Ga": 2.48, "Mg–Ga": 2.73, "Ca–Ga": 3.16}, "neighbours": {"Ca": "6 Ga (4 at 3.16 and 2 at 3.33 Å), 8 Mg (2 at 3.30, 2 at 3.36 and 4 at 3.48 Å) and 1 Ca at 3.67 Å", "Mg1": "4 Ga (2 at 2.75 and 2 at 3.11 Å), 5 Mg (1 at 2.87 and 4 at 3.27 Å) and 2 Ca at 3.36 Å", "Mg2": "4 Ga (1 at 2.73, 2 at 2.82 and 1 at 3.24 Å), 5 Mg (2 at 3.27, 1 at 3.30 and 2 at 3.38 Å) and 3 Ca (1 at 3.30 and 2 at 3.48 Å)", "Ga1": "1 Ga at 2.48 Å, 4 Mg (2 at 2.73 and 2 at 2.75 Å) and 4 Ca at 3.16 Å", "Ga2": "8 Mg (4 at 2.82, 2 at 3.11 and 2 at 3.24 Å) and 2 Ca at 3.33 Å"}, "lowest_mixture_of_other_formulas": [{"formula": "CaMg2Ga2", "space_group": "I4/mmm", "share_of_atoms": 0.833, "formation_energy_eV_per_atom": -0.363, "structure_is_from": "Alexandria"}, {"formula": "Mg", "share_of_atoms": 0.167}], "energy_above_that_mixture_meV_per_atom": 17}, "structure": {"cell": {"a": 4.494, "b": 8.51, "c": 14.107}, "sites": [["Ca", "4i", 0, 0, 0.1302], ["Mg", "4g", 0, 0.3313, 0], ["Mg", "8l", 0, 0.1942, 0.3327], ["Ga", "4h", 0, 0.3542, 0.5], ["Ga", "4j", 0.5, 0, 0.3043]], "relaxed_in": "r²SCAN", "before_relaxation": {"source": "a calculated one from the Alexandria database", "space_group": "Immm", "cell": {"a": 4.529, "b": 8.562, "c": 14.177}, "sites": [["Ca", "4i", 0, 0, 0.1293], ["Mg", "4g", 0, 0.3319, 0], ["Mg", "8l", 0, 0.1953, 0.3319], ["Ga", "4h", 0, 0.3529, 0.5], ["Ga", "4j", 0.5, 0, 0.3029]]}}, "notes_on_the_results": {"notes": ["The relaxed crystal is itself among the listed phases, one from Alexandria.", "No moments survive from a start with parallel spins.", "Its electrons could fill whole bands, but these overlap the next by at least 1.67 eV."]}, "run_times": {"relaxation_and_ground_state": ["The learned potential PET-MAD, first guess at the structure, which DFT may not use (12 atoms): 9 s on 4 vCPUs (Intel Xeon).", "r²SCAN single point, 4 runs (12 atoms): from 8 s (120 k-points, light settings) to 15 s (120 k-points, spin-polarised, light settings) on 4 vCPUs, summing to 50 s.", "r²SCAN relaxation (12 atoms, 135 k-points, 4 steps): 19 s on 4 vCPUs (Intel Xeon 6975P-C).", "r²SCAN single point with band energies (12 atoms, 192 k-points, bands at 176 k-points): 33 s on 4 vCPUs (Intel Xeon 6975P-C).", "Together these used 7.4 vCPU-minutes."]}}